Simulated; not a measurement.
{"formula": "RbTlCo2Br8", "space_group": "P-1", "property": "magnetic ground state among collinear orders", "method": {"name": "r²SCAN+U+rVV10 (U = 2.3 eV on Co)", "program": "dft", "known_error": "On oxides and halides with a U in our tests, it told rightly whether a magnet has a net moment or is an antiferromagnet in 158 of 184, missed measured ordered moments by 0.3 μB on average, and gave an order to 10 of 11 that really have none. Its competing phases and elements may have used any of our builds. Put on one zero, their energies agreed within 0.13 meV per atom in nine of ten, but about one magnetic run in fifty ended in another state."}, "notes": ["The moments are spins alone, and a site's is that within a sphere whose radius is about 0.4 of its atom's shortest bond.", "A label such as Br3 counts that element's sites, in the structure's order.", "The values with spin–orbit coupling rest on a further run, with no atom moved and the spins started along c. All the others leave it out.", "In our tests on five chlorides and bromides, the gap in r²SCAN with a U was up to 1.5 eV too narrow.", "With a U, an order of the d orbitals can distort a crystal far more than it really does."], "caution": "Some of these results are doubtful; see the notes after them.", "structure": {"cell": {"a": 6.82, "b": 6.972, "c": 10.251, "alpha": 71.32, "beta": 70.61, "gamma": 61.74}, "sites": [["Rb", "1a", 0, 0, 0], ["Tl", "1h", 0.5, 0.5, 0.5], ["Co", "2i", 0.2693, 0.2529, 0.2255], ["Br", "2i", 0.0359, 0.4359, 0.6952], ["Br", "2i", 0.1815, 0.9444, 0.312], ["Br", "2i", 0.336, 0.3373, 0.9823], ["Br", "2i", 0.4141, 0.8428, 0.6887]], "relaxed_in": "r²SCAN+U+rVV10 (U = 2.3 eV on Co)", "starting_structure": "a calculated one from the Alexandria database"}, "values": {"magnetic_order": "antiferromagnetic", "kind_of_order_is_decided_in_this_method": true, "net_moment_μB_per_formula_unit": 0.0, "site_moments_μB": {"Co": [2.77, -2.77], "Br3": [0.17, -0.17], "Br1": [0.15, -0.15], "Br2": [0.15, -0.15], "Br4": [0.15, -0.15]}, "with_spin_orbit": {"sizes_of_spin_moments_μB": {"Co": 2.77, "Br": 0.15}}, "without_it_on_the_same_k_points": {"sizes_of_spin_moments_μB": {"Co": 2.77, "Br": 0.15}}, "list_of_orders": [{"order": "the ground state's order (spins opposed in none of the Co–Co pairs at 5.78 Å, none at 5.83 Å, all at 5.99 Å and none at 6.62 Å)", "energy_meV_per_magnetic_atom": -10.4}, {"order": "spins opposed in all of the Co–Co pairs at 5.78 Å, all at 5.83 Å, none at 5.99 Å and none at 6.62 Å", "energy_meV_per_magnetic_atom": -10.1}, {"order": "spins opposed in none of the Co–Co pairs at 5.78 Å, all at 5.83 Å, all at 5.99 Å and none at 6.62 Å", "energy_meV_per_magnetic_atom": -10.0}, {"order": "spins opposed in none of the Co–Co pairs at 5.78 Å, all at 5.83 Å, all at 5.99 Å and all at 6.62 Å", "energy_meV_per_magnetic_atom": -9.2}, {"order": "parallel spins", "energy_meV_per_magnetic_atom": 0}]}, "ground_state": {"method": "r²SCAN+U+rVV10", "program": "dft", "energy_above_hull_meV_per_atom": 161}, "notes_on_the_results": {"notes": ["By their coarse meshes of k-points, the list's energies can be several meV off.", "The crystal's relaxation began in space group R-3 with 12 atoms in the primitive cell, and didn't keep that symmetry.", "Spins are parallel out to 5.83 Å, and opposed in all of the Co–Co pairs at 5.99 Å and in all at 6.52 Å. The spins form alternating (101) layers, 5.6 Å apart.", "This is the lowest state found from 17 collinear starts. The list's distances and energies, per Co, are from rougher runs with fewer k-points, on the structure relaxed from parallel spins. With the two compared states relaxed and with the full k-points, this state lies 10.7 meV per Co below parallel spins. The list leaves out further states, from −8.4 up.", "The electrons with a U may settle in several states, and this is the lowest that a search found in this cell. The orbitals with a U have less symmetry than the starting structure, and the atoms were free to follow. A run that starts from free atoms' orbitals, with high parallel spins, ends instead in a metal. That lies 34 meV per atom above the lowest state that a search of the orbitals finds, with both on a starting guess that a learned potential had relaxed and DFT hadn't."]}}